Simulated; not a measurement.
{"formula": "Li6MgBr2Cl6", "space_group": "Fm-3m", "property": "electric field gradients and quadrupole couplings", "method": {"name": "r²SCAN", "program": "dft", "known_error": "In our tests on 74 crystals, 83 quadrupole couplings of various elements lay typically 10% from the measured ones, and within 25% four times in five, though small ones can be far off."}, "notes": ["The gradients are for atoms at rest. Vzz is the tensor's principal value of largest size. A coupling is the size of eQVzz/h, for the isotope's tabulated quadrupole moment Q (Stone, IAEA, INDC(NDS)-0833, 2021).", "The remaining notes are on the crystal's structure and ground state.", "The gap of a halide in r²SCAN is typically 25 to 35% too narrow, by our tests."], "structure": {"cell": {"a": 10.496}, "sites": [["Li", "24d", 0, 0.25, 0.25], ["Mg", "4a", 0, 0, 0], ["Br", "8c", 0.25, 0.25, 0.25], ["Cl", "24e", 0.2387, 0, 0]], "relaxed_in": "r²SCAN", "starting_structure": "a calculated one, made by putting other elements into a structure from the Materials Project or the Crystallography Open Database and relaxing it with the learned potential PET-OMat"}, "values": {"sites": {"Li": {"Vzz_1e21_V_per_m2": 0.0}, "Mg": {"Vzz_1e21_V_per_m2": 0.0}, "Br": {"Vzz_1e21_V_per_m2": 0.0}, "Cl": {"Vzz_1e21_V_per_m2": 0.53, "asymmetry": 0.0, "Vzz_axis": "along ⟨100⟩ (towards a neighbouring Mg)", "isotope": "35Cl", "quadrupole_coupling_size_MHz": 1.04, "highest_NQR_line_MHz": 0.522}}}, "ground_state": {"method": "r²SCAN", "program": "dft", "energy_above_hull_meV_per_atom": 12, "magnetic_order": "none"}, "notes_on_the_results": {"notes": ["Among the atoms of Cl, Vzz lies along 3 different directions.", "By Löwdin's projections, Cl's p orbital along the axis of Vzz holds 1.91 electrons, and the two across it 1.92 each on average. These counts move charge from anions to cations, so they compare only between sites with like neighbours, and to about 0.03 electron. In our tests an imbalance of under 0.2 electron followed the gradient poorly.", "At Li, Vzz is under 0.005 in size, and is counted as zero."]}, "run_times": {"this_property": ["r²SCAN single point with electric field gradients (15 atoms, 5×5×5 k-mesh): 7 s on 4 vCPUs (Intel Xeon).", "r²SCAN single point (15 atoms, 5×5×5 k-mesh): 9 s on 4 vCPUs (Intel Xeon).", "Together these used 64 vCPU-seconds."]}}